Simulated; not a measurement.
{"formula": "CaScCu4", "space_group": "F-43m", "property": "relaxed structure and formation energy", "method": {"name": "r²SCAN", "program": "dft", "known_error": "On alloys and other crystals with few anions or none in our tests, it missed measured formation enthalpies by 0.05 eV per atom and volumes by 1.5% on average. Its competing phases and elements may have used any of our builds. Put on one zero, their energies agreed within 0.13 meV per atom in nine of ten, but about one magnetic run in fifty ended in another state."}, "notes": ["A learned potential took the relaxation's first steps, and DFT finished it. No distortion of lower symmetry was looked for, except any that an order of spins or orbitals brings, so the crystal may be unstable against one.", "The hull is built from a list of measured and predicted phases of these elements, in the same method. Most of those were relaxed by a learned potential and then loosely by DFT, which in a few left the potential's cell as it was.", "In our tests the cohesive energies of 22 transition metals missed by 0.4 eV per atom on average, and a compound carries its elements' errors in proportion.", "The states at the Fermi level are averaged over about 0.1 eV.", "The formation energy is relative to fcc Ca, hcp Sc (ferromagnetic in r²SCAN, unlike the real metal; the moments lower that metal by about 40 meV per Sc atom) and fcc Cu.", "Our list of phases has no other structure of this formula, so none was compared."], "values": {"formation_energy_eV_per_atom": -0.089, "energy_above_hull_meV_per_atom": 97, "cohesive_energy_eV_per_atom": 3.7, "band_gap_eV": 0.0, "states_at_fermi_level_per_eV_per_atom": 0.59, "unenhanced_sommerfeld_coefficient_mJ_per_K2_per_mol_of_atoms": 1.38, "density_g_per_cm3": 5.93, "volume_Å3_per_atom": 15.82, "magnetic_order": "none", "dimensions_of_bonding": 3, "is_polar": false, "nearest_neighbours_Å": {"Cu–Cu": 2.55, "Ca–Cu": 3.0, "Sc–Cu": 3.0}, "neighbours": {"Ca": "12 Cu at 3.00 Å and 4 Sc at 3.14 Å", "Sc": "12 Cu at 3.00 Å and 4 Ca at 3.14 Å", "Cu": "6 Cu (3 at 2.55 and 3 at 2.57 Å), 3 Sc at 3.00 Å and 3 Ca at 3.00 Å [icosahedron]"}, "lowest_mixture_of_other_formulas": [{"formula": "Sc2Cu7", "space_group": "C2/m", "share_of_atoms": 0.5, "formation_energy_eV_per_atom": -0.219, "structure_is_from": "our own calculations"}, {"formula": "CaCu", "space_group": "P2_1/m", "share_of_atoms": 0.333, "formation_energy_eV_per_atom": -0.108, "structure_is_from": "the Materials Project"}, {"formula": "ScCu2", "space_group": "I4/mmm", "share_of_atoms": 0.167, "formation_energy_eV_per_atom": -0.245, "structure_is_from": "the Materials Project"}], "energy_above_that_mixture_meV_per_atom": 97}, "structure": {"cell": {"a": 7.242}, "sites": [["Ca", "4a", 0, 0, 0], ["Sc", "4c", 0.25, 0.25, 0.25], ["Cu", "16e", 0.6244, 0.6244, 0.6244]], "relaxed_in": "r²SCAN", "before_relaxation": {"source": "a calculated one from the Alexandria database", "space_group": "F-43m", "cell": {"a": 7.325}, "sites": [["Ca", "4a", 0, 0, 0], ["Sc", "4c", 0.25, 0.25, 0.25], ["Cu", "16e", 0.6245, 0.6245, 0.6245]]}}, "notes_on_the_results": {"notes": ["No lower state came from starting with parallel or opposed spins."]}, "run_times": {"relaxation_and_ground_state": ["The learned potential PET-MAD, first guess at the structure, which DFT may not use (6 atoms): 11 s on 4 vCPUs (AMD EPYC).", "r²SCAN single point, 10 runs: from 4 s (6 atoms, 7×7×7 k-mesh, light settings) to 40 s (12 atoms, 256 k-points, spin-polarised, light settings) on 4 vCPUs, summing to 1.7 min.", "r²SCAN relaxation (6 atoms, 432 k-points, 2 steps): 7 s on 4 vCPUs (Intel Xeon).", "r²SCAN single point with band energies (6 atoms, 8×8×8 k-mesh, bands at 96 k-points): 18 s on 4 vCPUs (Intel Xeon).", "Together these used 9.3 vCPU-minutes."]}}